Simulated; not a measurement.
{"formula": "Gd2CuO4", "space_group": "I4/mmm", "property": "the electronic and static permittivities, Born charges and optical vibrations at Γ", "method": {"name": "the dielectric response, starting from the crystal as relaxed in r²SCAN+D3", "program": "our DFT code", "run_in": "PBEsol+U", "as_run": ["Perturbation theory here doesn't take r²SCAN+D3 with spin, so the crystal was relaxed again in PBEsol+U, with a U of 7 eV on Cu. Its cell is then 0.5% smaller, and its gap on the k-mesh is 0.46 eV."], "in_general": "Perturbation theory gives the electronic permittivity and Born charges, without dispersion corrections. Where it can't take the ground state's functional, the crystal is relaxed in another. Harmonic vibrations give the ions' part. Against measurements, r²SCAN's electronic permittivity was typically 5% off (HSE06's 2%), at worst 31% high or 66% low, and the top frequency 3%. Across 120 crystals, r²SCAN's static permittivity was typically 4% off below 20, and 21% above. Our DFT code gives the electrons' response and force constants. A repeat uses VASP. Our own scripts take slopes where VASP gives only forces or Berry phases, impose symmetry and sum rules, find the modes, and apply Gonze and Lee's formulas.", "caveats": ["In our tests on other crystals, without a U, PBEsol's electronic permittivity was typically 10% above measurement, and more at narrow gaps."]}, "notes": ["Our DFT code calculated the response to a field and the vibrations at Γ by perturbation theory in PBEsol+U, for the relaxed crystal, in its magnetic order and averaged over that order's domains."], "values": {"electronic_permittivity": 6.94, "static_permittivity": 21.8, "refractive_index": 2.634, "birefringence": 0.649, "lowest_optical_vibration_at_Γ_in_cm⁻¹": 110, "highest_vibration_at_Γ_without_the_longitudinal_shift_in_cm⁻¹": 574, "highest_vibration_at_Γ_with_the_longitudinal_shift_in_cm⁻¹": 631}, "structure": {"cell": {"a": 3.866, "c": 11.81}, "sites": [["Gd", "4e", 0, 0, 0.3502], ["Cu", "2a", 0, 0, 0], ["O", "4c", 0, 0.5, 0], ["O", "4d", 0, 0.5, 0.25]], "relaxed_in": "r²SCAN+D3", "starting_structure": "a calculated one from the Materials Project"}, "notes_on_the_results": {"notes": ["Perturbation theory here doesn't take r²SCAN+D3 with spin, so the crystal was relaxed again in PBEsol+U, with a U of 7 eV on Cu. Its cell is then 0.5% smaller, and its gap on the k-mesh is 0.46 eV. In our tests on other crystals, without a U, PBEsol's electronic permittivity was typically 10% above measurement, and more at narrow gaps.", "Electronic permittivity ε∞, with the ions held: 8.02 in the plane of a and b and 4.76 along c, with a mean of 6.94. Well below the gap and above the vibrations, the mean gives a refractive index of 2.634, and the birefringence is 0.649, with the lower index for a field along c.", "Born charges in e, as means over directions: Gd +3.97, Cu +2.00 (principal values +0.65, +2.67 and +2.67), O1 −2.35 (principal values −3.08, −2.07 and −1.90), O2 −2.62 (principal values −2.83, −2.83 and −2.22).", "Static permittivity, with the ions free and the cell held: 24.7 in the plane of a and b and 16.1 along c, with a mean of 21.8. Of the 14.9 that the ions add to the mean, 4.37 comes from the vibration at 264 cm⁻¹ (kinetic energy 78% O and 21% Cu), 4.14 from that at 110 cm⁻¹ (47% Cu, 32% O and 21% Gd) and 3.36 from that at 240 cm⁻¹ (86% O). The polar vibrations' mean frequency, weighted by what each adds and taken over inverse squares, is 173 cm⁻¹.", "Optical vibrations at Γ, without the longitudinal shift, in cm⁻¹: 110* (×2), 117 (×2), 125*, 214, 240*, 249, 264* (×2), 343* (×2), 345, 501 (×2), 505*, 574* (×2). Those marked * are infrared-active. The lowest one's kinetic energy is 47% Cu, 32% O and 21% Gd, and the highest one's 86% O and 14% Cu. With the field that a long polar wave brings, the highest frequency in any direction is 631 cm⁻¹."]}, "run_times": {"this_calculation": ["Our DFT code, PBEsol+U single point, 6 runs (14 atoms, spin-polarised): from 10 s (75 k-points) to 43 s (256 k-points) on 4 vCPUs, summing to 2.4 min.", "Our DFT code, PBEsol+U search for the lowest filling of the orbitals, 2 runs (14 atoms, 3×3×3 k-mesh, spin-polarised, light settings): 7 to 13 s each on 4 vCPUs.", "Our DFT code, PBEsol+U relaxation (14 atoms, 120 k-points, spin-polarised, 7 steps): 31 s on 16 vCPUs (AMD EPYC).", "Our DFT code, PBEsol+U single point with band energies (14 atoms, 200 k-points, bands at 134 k-points, spin-polarised): 18 s on 16 vCPUs (AMD EPYC).", "Our DFT code, PBEsol+U single point with band energies, 2 runs (14 atoms, 200 k-points, spin-polarised): 33 s (bands at 8 k-points) and 34 s (bands at 20 k-points) on 4 vCPUs (Intel Xeon).", "Our DFT code, PBEsol+U DFPT Γ-point phonons, permittivity and Born charges with their ground state (14 atoms, 200 k-points, 800-point k-mesh for the field's response in a reduced basis, spin-polarised): 30 min on 16 vCPUs (AMD EPYC).", "Together these used 8.6 vCPU-hours."]}}